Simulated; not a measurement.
{"what": "The passage of one Au atom through graphene with no defect, at 4% biaxial tension.", "series": ["Metals through graphene with no defect, at 4% biaxial tension (the metal changes)", "Au through graphene with no defect, under biaxial tension (the strain changes)"], "method": "Plane-wave PAW DFT in our DFT code, with a smooth cutoff about 420 eV, Gaussian smearing of 0.05 eV, a dipole correction and a search for lower electronic states at each minimum and top. Structures, and every value that names no other method, are from r²SCAN+rVV10 on a shifted 2×2 k-mesh, at its own lattice constant. The values of HSE06+rVV10, rev-vdW-DF2, RPBE are single points at those structures, and not their own minima or saddles. HSE06's rVV10 has our DFT code's own fitted damping. RPBE has no dispersion. Each value under energies includes the change that r²SCAN+rVV10 gave on a shifted 4×4 k-mesh. The periodic cell is neutral, with one guest, and the sheet free-standing, with no substrate, metal film or field. Energies are static, with no zero-point or thermal terms, and with collinear spin and no spin–orbit coupling.", "search": "The learned potential PET-MAD-S 1.6 proposed the structures: it dropped the atom on up to ten spots of each face (or of one, where they're alike) and put it at 16 random places in the sheet, all within 2.3 Å of the cell's middle, and relaxed 7 ways through, of which 2 had their minima relaxed in DFT. The minima and tops given here were then relaxed in r²SCAN+rVV10, with every atom free and the cell fixed, the tops by a climbing elastic band. The atom was also dropped on any of the usual sites that those lacked in r²SCAN+rVV10 itself. The path is the lowest over all those hops, which may be joined through copies by symmetry. Hops that looked far lower than the highest weren't climbed. No path was tried on which the atom stays behind in place of one of the sheet's, so a lower route may exist.", "lab_check": "The barriers are unchecked, as we found no measured one for a metal's passage through a known opening. Against related measurements, mostly on supported sheets or bulk crystals, r²SCAN+rVV10 missed two of our marks. Taking a top under the free atom's energy plus 0.3 eV as passable, it gave 4 of 5 reported outcomes (3 of them inferred with DFT's help), but not the only one that was blocked, Au at bilayer silica. For K on graphene it gave a binding 46% (0.46 eV) stronger, and a height just over 7% lower, than those on graphite, against marks of 25% and 7%. It met our marks on 6 bond lengths in graphene's holes (1.2% off on average; 4 are EXAFS fits of N-doped carbon powders) and on adatoms' sites and magnetism (5 of 6 right, but not Co's site).", "known_errors": "The search can miss a lower path or minimum. A second one, with other random starts and twice the effort, moved 5 of 58 random cases' barriers by over 0.1 eV: one down by 0.4 eV (53%), and four up by 8 to 14%. Another learned potential led DFT to a barrier over 0.1 eV lower in 2 of 27 (by 4 to 5%), and to such a deeper minimum in 1 of 28 (by 7% of its binding). Cells about twice as large moved 10 barriers by 0.05 eV on average (1.5% of their mean, but 45% of the smallest), and their binding energies by up to 7%, though the cases that depend most on the k-mesh weren't among them. In 4 cases VASP, on the same structures, differed by up to 0.02 eV in the barrier (at most 8%) and up to 0.13 eV in the binding energy (29% of that one).", "definitions": "A minimum counts if the guest has pulled none of the sheet's atoms from its place, or else only where no other was found. A landing is the lowest such one that an atom dropped from that side relaxed into, which can lie within the sheet, or at which the proposed paths stopped at over 0.5 Å from the middle on that side, if the way from there has the same top. A barrier is the path's top over that landing, so it leaves out the energy to get away again afterwards. The binding energy is the free atom's and the empty sheet's, less that of the deepest minimum that counts, which needn't lie on the path. A height is over the sheet's middle plane, as that lies about the atom. The solid metal is fcc Au.", "empty_sheet": {"cell": "C72", "unstrained_lattice_constant_A": 2.455, "faces_are_alike": true, "widest_straight_channel_radius_to_the_nuclei_A": 1.47, "buckling_A": 0.0, "cell_moment_muB": {"r²SCAN+rVV10": 0.0, "HSE06+rVV10": 0.0, "rev-vdW-DF2": 0.0, "RPBE": 0.0}, "work_function_of_the_upper_face_eV": 4.6}, "free_atom_moment_muB": {"r²SCAN+rVV10": 1.0, "HSE06+rVV10": 1.0, "rev-vdW-DF2": 1.0, "RPBE": 1.0}, "energies": {"barrier_from_above_eV": {"r²SCAN+rVV10": 9.14, "HSE06+rVV10": 9.43, "rev-vdW-DF2": 9.08, "RPBE": 9.39}, "binding_energy_eV": {"r²SCAN+rVV10": 0.59, "HSE06+rVV10": 0.38, "rev-vdW-DF2": 0.45, "RPBE": -0.16}, "top_over_the_free_atom_eV": {"r²SCAN+rVV10": 8.55, "HSE06+rVV10": 9.05, "rev-vdW-DF2": 8.63, "RPBE": 9.55}, "deepest_minimum_over_the_solid_metal_eV": {"r²SCAN+rVV10": 3.22}, "top_over_the_solid_metal_eV": {"r²SCAN+rVV10": 12.36}}, "agreement": {"barrier_from_above": "The 4 functionals span 0.35 eV (4% of r²SCAN+rVV10's value), and agree on the sign.", "binding_energy": "The 4 functionals span 0.75 eV (127% of r²SCAN+rVV10's value), and differ in sign.", "top_over_the_free_atom": "The 4 functionals span 1.00 eV (12% of r²SCAN+rVV10's value), and agree on the sign."}, "rates": {"about": "log₁₀ of the passages a second of an atom at the upper landing, by Arrhenius's law with an assumed, and not calculated, attempt frequency of 10¹³ per second. It leaves out getting away on the far side, and the atom's leaving by easier ways.", "at_100_C": {"r²SCAN+rVV10": -110.4, "HSE06+rVV10": -114.4, "rev-vdW-DF2": -109.6, "RPBE": -113.8, "spread_in_decades": 4.7}, "at_400_C": {"r²SCAN+rVV10": -55.4, "HSE06+rVV10": -57.6, "rev-vdW-DF2": -55.0, "RPBE": -57.3, "spread_in_decades": 2.6}}, "landing_from_above": {"height_A": 2.33, "nearest_neighbours_A": {"C": [2.27]}, "guest_hirshfeld_moment_muB": 0.75, "guest_bader_charge_e": -0.05, "largest_move_of_a_sheet_atom_A": 0.12, "cell_moment_muB": {"r²SCAN+rVV10": 1.0, "HSE06+rVV10": 1.0, "rev-vdW-DF2": 1.0, "RPBE": 1.0}, "work_function_of_the_upper_face_eV": 4.81}, "top_of_the_path": {"height_A": -0.61, "nearest_neighbours_A": {"C": [2.01, 2.01, 2.02, 2.04]}, "guest_hirshfeld_moment_muB": 0.1, "guest_bader_charge_e": 0.46, "sheet_bonds_opened": ["C–C from 1.47 to 3.30 Å", "C–C from 1.47 to 3.36 Å"], "largest_move_of_a_sheet_atom_A": 2.07, "cell_moment_muB": {"r²SCAN+rVV10": 1.0, "HSE06+rVV10": 1.0, "rev-vdW-DF2": 0.99, "RPBE": 1.0}, "work_function_of_the_upper_face_eV": 4.88, "energy_of_bending_the_sheet_alone_eV": 12.74}, "path": {"about": "From above to below, in r²SCAN+rVV10, without the finer mesh. Energies count from the landing from above, and the images' include the smearing's entropy.", "steps": [{"minimum_eV": 0.0, "height_A": 2.33, "nearest_neighbours_A": {"C": [2.27]}}, {"hop": "climbed", "top_eV": 8.25, "images_height_A": [2.33, 2.28, 1.9, 1.69, 1.12, 0.54], "images_eV": [0.0, 0.16, 2.85, 7.57, 8.25, 7.92], "images_cell_moment_muB": [1.0, 1.0, 1.0, 1.0, 1.0, 1.0]}, {"minimum_eV": 7.92, "height_A": 0.54, "nearest_neighbours_A": {"C": [2.04, 2.04, 2.19, 2.19, 2.29, 2.29]}}, {"hop": "climbed", "top_eV": 9.15, "images_height_A": [0.54, 0.16, -0.61, -0.99, -1.49, -1.91, -2.27, -2.34, -2.33], "images_eV": [7.92, 8.13, 9.15, 8.7, 8.75, 5.34, 0.74, 0.05, 0.0], "images_cell_moment_muB": [1.0, 1.0, 1.0, 1.0, 1.0, 1.0, 1.0, 1.0, 1.0], "its_dips_relaxed": [{"minimum_eV": 8.7, "height_A": -0.97, "nearest_neighbours_A": {"C": [1.94, 1.96, 2.04, 2.08]}}]}, {"minimum_eV": 0.0, "height_A": -2.33, "nearest_neighbours_A": {"C": [2.27]}}], "higher_paths_tops_eV": [10.06]}, "structures": {"about": "Cartesian positions in Å, from r²SCAN+rVV10, of the guest and of 24 of the sheet's atoms about its way.", "cell": [[15.318, 0.0, 0.0], [-7.659, 13.265, 0.0], [0.0, 0.0, 14.0]], "empty": ["C 0.00 1.47 0.00", "C 1.28 0.74 0.00", "C -1.28 3.68 0.00", "C 0.00 2.95 0.00", "C 2.55 -2.95 0.00", "C 1.28 -0.74 0.00", "C 2.55 -1.47 0.00", "C 2.55 1.47 0.00", "C 3.83 0.74 0.00", "C 1.28 3.68 0.00", "C 2.55 2.95 0.00", "C 3.83 -0.74 0.00", "C -3.83 0.74 0.00", "C -2.55 -2.95 0.00", "C -1.28 -3.68 0.00", "C -3.83 -0.74 0.00", "C -2.55 -1.47 0.00", "C -2.55 1.47 0.00", "C -1.28 0.74 0.00", "C -2.55 2.95 0.00", "C 0.00 -2.95 0.00", "C 1.28 -3.68 0.00", "C -1.28 -0.74 0.00", "C 0.00 -1.47 0.00"], "landing_from_above": ["Au -1.27 -0.74 2.39", "C 0.00 1.48 0.01", "C 1.28 0.74 0.01", "C -1.28 3.69 0.00", "C 0.00 2.95 0.00", "C 2.56 -2.95 0.00", "C 1.28 -0.74 0.01", "C 2.56 -1.48 0.00", "C 2.55 1.47 0.00", "C 3.83 0.74 0.00", "C 1.28 3.69 0.00", "C 2.55 2.95 0.00", "C 3.83 -0.74 0.00", "C -3.83 0.74 0.01", "C -2.56 -2.95 0.01", "C -1.28 -3.69 0.01", "C -3.84 -0.74 0.01", "C -2.57 -1.48 0.03", "C -2.55 1.48 0.01", "C -1.28 0.76 0.03", "C -2.55 2.95 0.00", "C 0.01 -2.95 0.01", "C 1.28 -3.69 0.00", "C -1.28 -0.74 0.12", "C 0.02 -1.48 0.03"], "top_of_the_path": ["Au -0.35 -0.55 -1.02", "C 0.12 1.73 0.21", "C 1.43 0.97 0.19", "C -1.24 3.80 0.17", "C 0.07 3.14 0.26", "C 2.48 -2.89 -0.18", "C 1.44 -0.42 -0.05", "C 2.55 -1.34 -0.07", "C 2.68 1.63 0.24", "C 3.90 0.82 0.16", "C 1.35 3.82 0.26", "C 2.63 3.07 0.26", "C 3.86 -0.65 0.06", "C -3.74 0.70 -0.17", "C -2.66 -3.15 -0.17", "C -1.39 -3.89 -0.17", "C -3.84 -0.79 -0.32", "C -2.77 -1.79 -0.72", "C -2.43 1.55 -0.06", "C -1.09 1.05 -0.04", "C -2.50 3.02 0.08", "C -0.16 -3.31 -0.72", "C 1.23 -3.73 -0.31", "C -1.80 -1.77 -1.72", "C -0.60 -2.43 -1.70"]}, "run_times": ["relaxation with r²SCAN+rVV10 in our DFT code (2 atoms): 4 s on 8 vCPUs (AMD EPYC).", "starting structures, relaxed by the learned potential PET-MAD-S 1.6 (72 atoms): 54 s on 4 vCPUs (AMD EPYC).", "r²SCAN+rVV10 relaxations in our DFT code, with searches for lower electronic states, 10 runs (72 to 73 atoms): 68 to 407 s each on 16 vCPUs (AMD EPYC, Intel Xeon).", "a search for resting places and paths, by the learned potential PET-MAD-S 1.6 (73 atoms): 1,021 s on 8 vCPUs (AMD EPYC).", "r²SCAN+rVV10 climbing elastic band in our DFT code, with a search for lower electronic states at its top, 5 runs (73 atoms): 923 to 2,597 s each on 16 vCPUs (AMD EPYC, Intel Xeon).", "single points in our DFT code, with searches for lower electronic states, by r²SCAN+rVV10, rev-vdW-DF2, RPBE, 4 runs (1 to 73 atoms): 47 to 772 s each on 16 vCPUs (AMD EPYC, Intel Xeon).", "HSE06+rVV10 single point in our DFT code, started from r²SCAN+rVV10's, with searches for lower electronic states, 3 runs (72 to 73 atoms): 25 to 50 s each on one H100.", "single points in our DFT code, with searches for lower electronic states, by r²SCAN+rVV10 (72 atoms): 917 s on 16 vCPUs (Intel Xeon).", "HSE06+rVV10 single point in our DFT code, started from r²SCAN+rVV10's, with searches for lower electronic states (1 atoms): 10 s on one H200.", "r²SCAN+rVV10 relaxation of the solid metal in our DFT code (1 atoms): 17 s on 8 vCPUs (AMD EPYC)."]}